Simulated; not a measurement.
{"formula": "Sr2Ag2Al", "space_group": "Fdd2", "property": "plasma frequency and Fermi velocity", "method": {"name": "r²SCAN", "program": "The DFT code and BoltzTraP2 26.3.1", "known_error": "In our tests on 28 metals, its plasma frequencies missed the measured ones by 13% in the median and were mostly too high, most of all in the magnets Fe and FeSn, at 1.7 and 2.6 times the measured."}, "notes": ["BoltzTraP2 interpolated the bands from 408 irreducible k-points. The sums over the Fermi surface are at 300 K, without spin–orbit coupling. The plasma frequency is Drude's, unscreened. All electrons are taken to have one mean free path λ, which isn't calculated. Correlations that make electrons heavier are left out."], "caution": "The crystal's structure or ground state is in some doubt; see the notes after the results.", "values": {"plasma_frequency_eV": 3.08, "rms_fermi_velocity_1e5_m_per_s": 3.63, "resistivity_times_mean_free_path_1e-16_ohm_m2": 21.1, "lowest_plasma_frequency_eV": 2.24, "highest_plasma_frequency_eV": 4.09, "resistivity_times_mean_free_path_along_best_axis_1e-16_ohm_m2": 12.6, "resistivity_times_mean_free_path_along_worst_axis_1e-16_ohm_m2": 38.5}, "structure": {"cell": {"a": 10.644, "b": 16.831, "c": 6.129}, "sites": [["Sr", "16b", 0.0837, 0.2013, 0], ["Ag", "16b", 0.0888, 0.1263, 0.4932], ["Al", "8a", 0, 0, 0.2635]], "relaxed_in": "r²SCAN", "starting_structure": "a calculated one, made by putting other elements into a structure from the Materials Project or the Crystallography Open Database and relaxing it with the learned potential PET-OMat"}, "ground_state": {"method": "r²SCAN", "program": "dft", "energy_above_hull_meV_per_atom": 10, "magnetic_order": "none"}, "notes_on_the_results": {"notes": ["The plasma frequency is 4.09 eV along b, 2.60 along a and 2.24 along c, with a root mean square of 3.08. On their own k-mesh, these sums have 0.76 states per eV and atom at the Fermi level.", "The resistivity times λ is 12.6 × 10⁻¹⁶ Ω m² along b, 27.0 along a and 38.5 along c, with a harmonic mean of 21.1.", "The remaining notes are on the crystal's structure and ground state.", "Learned potentials relaxed some other structures of this formula and put them higher, and DFT didn't calculate them, so one may still be lower."]}, "run_times": {"this_property": ["r²SCAN single point with band energies, 5 runs (10 atoms, 192 k-points): from 13 s (bands at 65 k-points) to 44 s (bands at 408 k-points) on 16 vCPUs (AMD EPYC), summing to 2.5 min.", "BoltzTraP2, band interpolation and Boltzmann transport, 3 runs (10 atoms, 5 bands): from 3 s (65 irreducible k-points) to 4 s (408 irreducible k-points) on 4 vCPUs (AMD EPYC), summing to 11 s.", "Together these used 41 vCPU-minutes."]}}